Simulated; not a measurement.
{"material": "amorphous Ti₅₇Te₄₃ oxide", "nominal_atomic_percent": {"O": 66.67, "Te": 14.33, "Ti": 19.0}, "how_its_cells_were_made": "The learned potential PET-MAD-S 1.6 cooled 6 melts of about 100 atoms (starting temperature 2800 to 3400 K) at 62 to 75 K/ps, with its pressure corrected to DFT's, to 45% of their starting temperature, and then to 300 K in a few ps. VASP, in r²SCAN+rVV10 without spin, then relaxed each glass's atoms and volume at 0 K. Springs kept the hot anions from pairing. So fast a quench leaves more disorder than a real glass has, and the composition may really crystallise or unmix.", "cell": "Number 1 of 6. One cell's values scatter about the glass's.", "atoms_in_the_cell": {"O": 66, "Te": 14, "Ti": 19}, "structure": {"method": "A learned potential's quench, last relaxed in r²SCAN+rVV10 by our DFT code.", "cubic_cell_side_angstrom": 11.031, "positions_angstrom": {"O": [[8.44, 4.6, 0.97], [9.03, 3.14, 2.7], [0.69, 10.36, 1.43], [5.33, 8.61, 0.49], [7.4, 6.96, 5.44], [1.37, 7.49, 3.18], [9.46, 8.96, 2.43], [5.0, 4.76, 7.1], [3.31, 8.76, 9.27], [3.87, 10.94, 10.55], [0.03, 9.25, 4.46], [6.5, 11.0, 10.89], [4.19, 6.96, 2.62], [5.45, 2.21, 0.15], [7.56, 4.88, 7.01], [4.82, 9.42, 3.58], [0.49, 5.66, 1.44], [8.69, 1.18, 5.1], [3.97, 2.23, 9.21], [2.33, 4.42, 10.73], [2.93, 2.6, 1.15], [9.62, 7.21, 6.38], [7.28, 10.63, 2.29], [0.21, 2.83, 1.28], [6.26, 2.59, 2.77], [9.7, 0.76, 2.72], [10.09, 1.14, 10.78], [10.18, 8.36, 8.68], [9.71, 5.71, 3.75], [1.83, 4.42, 3.19], [7.69, 4.37, 4.58], [6.83, 6.07, 2.51], [9.52, 7.03, 0.25], [0.96, 6.31, 5.35], [4.72, 0.56, 2.17], [7.01, 6.46, 10.18], [7.97, 1.79, 0.53], [8.99, 2.32, 7.51], [4.6, 4.45, 1.58], [5.29, 10.52, 8.26], [0.96, 8.54, 6.96], [3.33, 6.92, 0.06], [7.4, 4.21, 9.29], [3.39, 7.37, 5.24], [9.19, 10.86, 8.54], [6.08, 7.13, 7.88], [1.9, 2.29, 6.3], [0.97, 6.61, 9.91], [1.07, 1.89, 9.18], [9.68, 3.76, 10.03], [2.52, 9.86, 5.07], [9.41, 5.89, 8.74], [10.0, 4.58, 6.6], [2.44, 4.15, 8.1], [0.69, 0.73, 4.13], [0.26, 0.05, 6.74], [7.05, 1.26, 8.87], [6.45, 2.29, 6.34], [3.08, 6.55, 7.9], [5.74, 8.99, 5.96], [4.66, 4.95, 9.82], [8.73, 9.82, 10.97], [4.99, 4.3, 4.54], [0.79, 10.29, 9.7], [3.57, 1.03, 4.56], [2.82, 0.24, 7.52]], "Te": [[7.79, 1.0, 6.96], [3.59, 9.13, 0.12], [3.4, 10.69, 3.31], [5.31, 6.31, 1.25], [0.32, 7.31, 0.53], [10.97, 6.94, 7.71], [10.02, 2.04, 4.08], [3.78, 9.62, 7.6], [7.88, 9.06, 1.43], [4.49, 3.13, 3.12], [3.15, 5.16, 6.64], [0.9, 0.72, 10.91], [4.99, 7.68, 4.35], [7.22, 8.2, 6.84]], "Ti": [[1.39, 8.27, 5.05], [4.05, 3.3, 10.81], [8.27, 4.89, 2.86], [6.37, 1.05, 1.55], [9.04, 4.03, 8.18], [5.29, 0.79, 9.71], [0.73, 5.9, 3.59], [8.58, 5.61, 10.4], [9.43, 2.91, 0.67], [8.3, 0.43, 10.18], [8.91, 5.64, 5.62], [6.16, 5.45, 8.79], [1.68, 0.57, 5.73], [10.74, 10.28, 2.94], [10.81, 10.04, 8.17], [6.35, 4.0, 5.85], [2.79, 5.9, 9.73], [2.38, 2.21, 8.09], [1.61, 3.91, 1.41]]}}, "density": {"method": "The volume that VASP's r²SCAN+rVV10 gave after the learned potential's quench.", "known_error": "It was 4% from the measured density (root mean square) in 45 oxide glasses and dense films.", "g_per_cm3": 4.64}, "thermal_conductivity": {"method": "Calculated by the harmonic theory of Allen and Feldman, in r²SCAN+rVV10 without spin, by our plane-wave PAW DFT code. That relaxed the cell's atoms again at its volume, to 0.003 eV/Å, and found its force constants by perturbation theory, at 500 eV and Γ. They were interpolated to 4×4×4 wavevectors, with the long-ranged forces of the Born charges. A mode's diffusivity sums its couplings to the others by the heat flux, and we gave that sum's delta function a Gaussian's standard deviation of 1.1 meV, which is four spacings of the lower half of the modes. The modes have Bose–Einstein statistics, and the structure is frozen at every temperature. Anharmonicity, the long free paths of sound waves, any electrons' heat and a film's interfaces are left out.", "known_error": "It usually reads low, and it failed its check on films. For about 55 bulk oxide glasses at room temperature, it gave a median 0.8 of the measured value, and 0.65 to 1.1 for eight in ten. About a quarter of those were measured as diffusivities, which we multiplied by our own heat capacities. For 19 oxide and nitride films the median was 0.8 too, but that range was 0.5 to 1.6, and it predicted the changes between one laboratory's films no better than assuming none. In–Zn and In–Ga–Zn oxides read 0.45 to 0.75, and no oxide of Hf or Zr could be checked. Other temperatures are nearly unchecked, and the cold values can be much lower still, as Si₃N₄'s was at 100 K.", "at_300_k_w_per_m_k": 0.73, "along_x_y_and_z_at_300_k_w_per_m_k": [0.655, 0.651, 0.883], "by_temperature_w_per_m_k": {"100 K": 0.349, "150 K": 0.492, "200 K": 0.597, "250 K": 0.674, "300 K": 0.73, "400 K": 0.802, "500 K": 0.844, "600 K": 0.869}}, "dielectric_response": {"method": "Perturbation theory in r²SCAN+rVV10 by our DFT code, on a shifted 2×2×2 mesh, with the ions' part from the harmonic modes at Γ. One soft mode can dominate that part in a cell.", "known_error": "These weren't themselves checked against measurements. In 356 oxide cells both constants were a median 2% above those of a method in VASP, whose static constant erred by about 25% against measured oxides. That one was 1.6 to 1.8 times too high for five of nine films with much La or Zr, and only 0.4 to 0.6 of the four highest measured constants, those of Nb₂O₅, SrTa₂O₆, LaLuO₃ and a bismuth borate.", "electronic_dielectric_constant": 5.01, "static_dielectric_constant": 26.5, "mean_born_charges_e": {"O": -2.43, "Te": 4.6, "Ti": 5.06}}, "run_times": ["r²SCAN+rVV10 relaxation, perturbation theory with a field and Allen–Feldman sums in our DFT code (99 atoms): 681 s on 16 vCPUs (AMD EPYC)."]}